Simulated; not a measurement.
{"formula": "BaMg3Pd2", "space_group": "Cmcm", "property": "Bader charges", "method": {"name": "r²SCAN, with Bader's analysis of the density", "program": "our DFT code", "known_error": "In our tests on over 100 crystals, our DFT code's and VASP's mean charges of an element differed by 0.01 e in the median, and by about 0.3 e at most, in perchlorates, where our DFT code's match a calculation with all the electrons."}, "notes": ["Sites are numbered by element in the order of the structure's list, and are given only where an element's atoms differ by 0.05 e or more.", "A Bader charge is not an oxidation state: in a salt it's usually smaller, and in an alloy it also counts how the atoms share the space.", "Our own script averages the atoms' charges, and gives any maximum of the density on a bond between two like atoms of a non-metal or metalloid to those atoms.", "Electrons between the atoms, as in an electride, count as an atom's unless the density has a maximum there."], "structure": {"cell": {"a": 11.194, "b": 8.561, "c": 5.868}, "sites": [["Ba", "4c", 0, 0.1482, 0.25], ["Mg", "4c", 0, 0.5534, 0.25], ["Mg", "8g", 0.203, 0.7743, 0.25], ["Pd", "8e", 0.3011, 0, 0]], "relaxed_in": "r²SCAN", "starting_structure": "a calculated one from the Alexandria database"}, "values": {"mean_charges_e": {"Ba": 1.07, "Mg": 1.24, "Pd": -2.39}, "charges_of_unlike_sites_e": {"Mg1": 1.3, "Mg2": 1.21}, "mean_basin_volumes_Å3": {"Ba": 31.4, "Mg": 10.5, "Pd": 38.8}}, "ground_state": {"method": "r²SCAN", "program": "our DFT code", "energy_above_hull_meV_per_atom": 56, "magnetic_order": "none"}, "run_times": {"this_property": ["Our DFT code, r²SCAN single point with Bader charges (12 atoms, 336 k-points): 12 s on 16 vCPUs (AMD EPYC)."]}}